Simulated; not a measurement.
{"formula": "SbI3", "space_group": "R-3", "property": "point defect", "of": {"defect": "interstitial Li"}, "method": {"name": "r²SCAN+rVV10 supercell at one k-point, searched from several starting structures in PBEsol, corrected for its size, and set against HSE06's band edges", "program": "VASP 6.6.1, with our DFT code for the band edges and the permittivity, and pydefect 0.10.1 for the correction"}, "notes": ["Charges from +1 to −1 were calculated, in a supercell of 48 atoms whose images lie 13.3 Å apart. There, at one mean-value k-point, away from Γ, VASP relaxed ten defect structures with PBEsol, and then, with r²SCAN+rVV10, the best at each charge that the defect held. A relaxation stops, often at its first step in the second functional, once it is predicted to gain under 4 meV more in the first or 8 meV in the second, and that gain is counted. One that runs out of steps may have up to 50 meV left. The size correction (after Kumagai and Oba) uses a static permittivity of 7 to 22 by axis.", "The remaining notes are on the crystal's structure and ground state.", "The gap of a halide in r²SCAN+rVV10 is typically 25 to 35% too narrow, by our tests.", "With spin–orbit coupling a gap in r²SCAN+rVV10 is usually too narrow, so it needn't be nearer the real one than the gap without."], "caution": "Some of these results are doubtful; see the notes after them.", "values": {"host_band_gap_eV": 2.61, "stable_charges": [1, 0], "further_charges_may_be_stable": true, "transition_levels": [{"charges": "+1/0", "above_valence_band_eV": 2.0, "below_conduction_band_eV": 0.62, "kind": "electron localised at the defect"}], "formation_energy_with_fermi_level_at_valence_band_top_eV": {"+1": -1.09, "0": 0.91, "-1": 3.73}, "formation_energy_with_fermi_level_in_mid_gap_eV": 0.22, "growth_for_these_energies": {"chemical_potentials_from_elements_at_0_K_eV": {"Li": -2.24}, "in_equilibrium_with": ["elemental Sb", "solid LiI from the Materials Project"]}, "unpaired_electrons": {"+1": 0, "0": 1}, "capture_of_a_carrier": {"charge_before": 0, "captures": "hole", "zero_phonon_line_eV": 2.0, "relaxation_energy_eV": 0.69, "mean_phonon_energy_meV": 10, "huang_rhys_factor": 67.7, "classical_barrier_to_nonradiative_capture_eV": 0.62, "emission_peak_if_radiative_eV": 1.31, "emission_width_at_300_K_eV": 0.45}}, "structure": {"cell": {"a": 7.424, "c": 20.703}, "sites": [["Sb", "6c", 0, 0, 0.1683], ["I", "18f", 0.0058, 0.3366, 0.919]], "relaxed_in": "r²SCAN+rVV10", "starting_structure": "a measured one from the Crystallography Open Database"}, "ground_state": {"method": "r²SCAN+rVV10", "program": "our DFT code", "energy_above_hull_meV_per_atom": 0, "magnetic_order": "none"}, "notes_on_the_results": {"notes": ["Aligned by the mean electrostatic potential, HSE06's valence-band top lies 0.23 eV below r²SCAN+rVV10's, and its conduction-band bottom 0.14 eV above r²SCAN+rVV10's, whose gap is 2.25 eV with the supercell's settings. These values leave out spin–orbit coupling, which narrows the ground state's gap by 0.41 eV. Unless it is said below, a deep level stays put while those edges move, so its depth changes by that edge's shift.", "At the level (+1/0) the electron is localised on a single Sb (one with 6 I neighbours). Its energy is taken from the orbital that it fills, in the distorted cell with that orbital empty, since r²SCAN would spread it out, and moves with the conduction-band bottom from r²SCAN to HSE06. It isn't known whether the defect can turn negative, since no starting structure put a second electron into the first one's distortion.", "At a charge of +1, it has 6 I at 2.98 to 3.02 Å. At a charge of 0 the defect has the localised electron. 47% of its orbital is on one Sb, with 31% in all on two I nearby. The Sb's 6 bonds to I, of 2.97 to 3.12 Å, change by between −0.06 and +0.42 Å. Another bond of 3.08 Å, between one I and one Sb, shortens by 0.21 Å.", "At a charge of −1 it or the atoms near it can rearrange, but the best such structure that was found misses being stable by 0.21 eV where it comes nearest: it has 6 I at 2.75 to 3.17 Å.", "By these energies the crystal can't form from I₂ at 1000 K and 1 bar (−1.06 eV for I), so the growth that needs the least of that gas is taken, whether or not it is the best. From its element at 0 K, whatever else that would form, it costs 2.24 eV less.", "At a charge of 0 the defect can capture a hole from the valence-band top, which frees 2.00 eV. The atoms then move, by 7.5 amu^½ Å in mass-weighted distance, and give 0.69 eV to phonons, so the emission peaks at 1.31 eV. Of that relaxation, 0.14 eV is the correction for the cell's size, mostly for the ions' polarisation beyond it. The motion and its forces are only those within the cell. By the forces that set off that motion, the phonons' mean energy is 10 meV, and so the Huang–Rhys factor is 68. That makes the band 0.20 eV wide at half its height in the cold, and 0.45 eV at 300 K. The two states' parabolas cross 0.62 eV up, which is the classical barrier to capture without light. Any error in HSE06's gap passes into these energies. Stiff modes rule the phonons' mean energy, so the Huang–Rhys factor is a lower bound. In our tests in GaN, this method's emission peaks were 0.15 to 0.9 eV too low.", "By this method an electron also traps itself in the perfect crystal, by 0.41 eV, so no more than the rest of its depth binds it to the defect.", "With the Fermi level less than 1.09 eV above the valence-band top its energy is below zero, so it would form until it had pushed the Fermi level back.", "Only the nearest neighbours are listed, so longer bonds may be left out. HSE06 often makes so wide a gap too narrow, by a few tenths of an eV or, in the widest, by over 2 eV, so levels may lie further from one edge or both than is given, and one just inside the true gap may be missed. The edges' error also passes into the formation energies of charged states, and of those with a shallow or localised carrier."], "on_the_method": {"known_error": "This sort of defect wasn't checked systematically, but donors' levels deeper than 0.1 eV were 0.4 eV from measured ones on average, and anion vacancies' 0.6 eV; formation energies were 0.5 eV off for Schottky and Frenkel pairs, nearly all in halides, and a like calculation of neutral oxygen vacancies was 0.8 eV off."}}, "run_times": {"this_property": ["Our DFT code, r²SCAN single point, 2 runs (8 atoms): 9 s (3×3×3 k-mesh) and 13 s (5×5×5 k-mesh) on 4 vCPUs (AMD EPYC).", "Our DFT code, r²SCAN single point with band energies, 3 runs (8 atoms, 3×3×3 k-mesh): from 11 s (bands at 15 k-points) to 17 s (bands at 51 k-points) on 4 vCPUs (AMD EPYC), summing to 43 s.", "Our DFT code, HSE06 single point with band energies (8 atoms, 3×3×3 k-mesh, bands at 6 k-points): 50 s on 16 vCPUs (AMD EPYC).", "Our DFT code, r²SCAN single point with band energies (8 atoms, 4×4×4 k-mesh, bands at 4 k-points): 12 s on 4 vCPUs (AMD EPYC).", "Our DFT code, r²SCAN DFPT Γ-point phonons, permittivity and Born charges with their ground state (8 atoms, 4×4×4 k-mesh, further k-points of its own for the field's response): 23 s on 16 vCPUs (AMD EPYC).", "pydefect, finite-size charge corrections, 18 runs: 2 s each on 4 vCPUs (Intel Xeon), summing to 36 s.", "Its runs, timed or not, include those on the perfect crystal, and any on an element, but not those behind its hull of competing phases."]}}